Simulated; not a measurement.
{"formula": "VCrCo", "space_group": "P4/nmm", "property": "plasma frequency and Fermi velocity", "method": {"name": "r²SCAN", "program": "The DFT code and BoltzTraP2 26.3.1", "known_error": "In our tests on 28 metals, its plasma frequencies missed the measured ones by 13% in the median and were mostly too high, most of all in the magnets Fe and FeSn, at 1.7 and 2.6 times the measured."}, "notes": ["BoltzTraP2 interpolated the bands from 918 irreducible k-points. The sums over the Fermi surface are at 300 K, without spin–orbit coupling. The plasma frequency is Drude's, unscreened. All electrons are taken to have one mean free path λ, which isn't calculated. Correlations that make electrons heavier are left out.", "These are the figures of the magnetic order that is given, and can change much with that order.", "The remaining notes are on the crystal's structure and ground state.", "r²SCAN puts the magnetic metals Cr, Fe and Co too low in energy beside many of their compounds, so one that has been made can seem unstable, most of all where that element is among its competing phases.", "r²SCAN can give a metal moments that are too large, or that the real one lacks, and can choose the wrong order."], "structure": {"origin_choice": 2, "cell": {"a": 2.912, "c": 8.61}, "sites": [["V", "2c", 0.25, 0.25, 0.2402], ["Cr", "2c", 0.25, 0.25, 0.5836], ["Co", "2c", 0.25, 0.25, 0.9156]], "relaxed_in": "r²SCAN", "starting_structure": "a calculated one from the Alexandria database"}, "values": {"plasma_frequency_eV": 2.93, "rms_fermi_velocity_1e5_m_per_s": 2.37, "resistivity_times_mean_free_path_1e-16_ohm_m2": 15.4, "lowest_plasma_frequency_eV": 1.71, "highest_plasma_frequency_eV": 3.38, "resistivity_times_mean_free_path_along_best_axis_1e-16_ohm_m2": 11.1, "resistivity_times_mean_free_path_along_worst_axis_1e-16_ohm_m2": 63.8}, "ground_state": {"method": "r²SCAN", "program": "dft", "energy_above_hull_meV_per_atom": 71, "magnetic_order": "antiferromagnetic"}, "notes_on_the_results": {"notes": ["The plasma frequency is 3.38 eV in the ab plane and 1.71 along c, with a root mean square of 2.93. On their own k-mesh, these sums have 0.71 states per eV and atom at the Fermi level.", "The resistivity times λ is 11.1 × 10⁻¹⁶ Ω m² in the ab plane and 63.8 along c, with a harmonic mean of 15.4."]}, "run_times": {"this_property": ["r²SCAN single point with band energies, 8 runs (12 atoms, 576 k-points, spin-polarised): from 16 s (bands at 63 k-points) to 38 s (bands at 320 k-points) on 16 vCPUs, summing to 4.0 min.", "BoltzTraP2, band interpolation and Boltzmann transport, 4 runs (12 atoms, 20 bands): from 5 s (63 irreducible k-points) to 10 s (918 irreducible k-points) on 4 vCPUs (AMD EPYC), summing to 28 s.", "Together these used 66 vCPU-minutes."]}}